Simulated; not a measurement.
{"formula": "C16H16N2O4Zn", "space_group": "P2/c", "property": "orbital make-up of the electronic states", "method": {"name": "r²SCAN+rVV10, with Löwdin's projections of the states", "program": "our DFT code", "known_error": "In our tests on 61 crystals, our DFT code and VASP agreed within 0.05 eV on a centre and 1 point on a share nine times in ten, but another choice of orbitals often changes a share by 10 to 60% of itself, and typically moves a centre by 0.1 eV, or by 0.3 for an early metal's d and 0.7 for a metal's p."}, "notes": ["Our DFT code projects the states on free atoms' orbitals, made orthogonal by Löwdin's method, and our own script averages over energy, so counts and shares are approximate.", "A shell's centre is the mean energy of the middle 80% of its filled states, over all its element's atoms, and its marks are the means around their 10% and 90% points. Its count includes its share of the bonds, so a formally empty shell has one too.", "What a shell has below the lowest energy that is counted, as in the 2s bands of N, O and F, is left out, so its count can be short.", "In our tests against measurement (in arXiv:1505.05245 and arXiv:2007.11150), r²SCAN put the d states of Zn and Cd 1.6 to 3.2 eV too high.", "Energies are from the valence-band top, and states are counted down to −12 eV, or −17 for Zn 3d. A shell may have gaps between its marks, so its centre is a mean and needn't be a level. Weight in a distant band can pull a mark far out, and the centre too.", "The shares of the highest filled and the lowest empty state are means over any states that are degenerate with them. Those within 0.3 eV can differ, since a flatter band nearby can outweigh that state.", "The rest of the states lies in shells that aren't named, such as most elements' outer s, or in no orbital, as between the atoms. Most metals' empty p shells aren't projected on, so their neighbours' counts and shares take in part of that weight.", "The remaining notes are on the crystal's structure and ground state.", "The gap in r²SCAN+rVV10 is typically 20 to 30% too narrow, by our tests."], "caution": "The crystal's structure or ground state is in some doubt; see the notes after the results.", "structure": {"cell": {"a": 9.106, "b": 5.522, "c": 17.401, "beta": 114.65}, "sites": [["N", "4g", 0.1645, 0.1115, 0.3322], ["H", "4g", 0.043, 0.272, 0.5355], ["H", "4g", 0.0625, 0.1722, 0.4159], ["H", "4g", 0.2443, 0.3615, 0.5586], ["H", "4g", 0.2765, -0.0272, 0.7546], ["H", "4g", 0.2016, 0.1351, 0.6203], ["H", "4g", 0.2386, 0.1244, 0.0229], ["H", "4g", 0.4556, 0.2859, 0.8512], ["H", "4g", 0.4593, 0.3907, 0.07], ["Zn", "2e", 0, 0.3392, 0.25], ["C", "4g", 0.1452, 0.5001, 0.143], ["C", "4g", 0.1624, 0.3058, 0.5862], ["C", "4g", 0.1538, 0.0699, 0.4055], ["C", "4g", 0.2719, 0.0165, 0.8143], ["C", "4g", 0.2503, 0.096, 0.964], ["C", "4g", 0.3706, 0.1892, 0.8687], ["C", "4g", 0.3609, 0.233, 0.9458], ["C", "4g", 0.4584, 0.41, 0.0076], ["O", "4g", 0.059, 0.4372, 0.6823], ["O", "4g", 0.2072, 0.2973, 0.1473]], "relaxed_in": "r²SCAN+rVV10", "starting_structure": "a measured one from the Crystallography Open Database"}, "values": {"filled_shells": {"N 2p": {"electrons_per_atom": 3.7, "centre_eV": -4.62, "lower_mark_eV": -9.8, "upper_mark_eV": -1.0}, "H 1s": {"electrons_per_atom": 0.7, "centre_eV": -5.26, "lower_mark_eV": -9.1, "upper_mark_eV": -3.0}, "Zn 3d": {"electrons_per_atom": 9.9, "centre_eV": -4.32, "lower_mark_eV": -5.8, "upper_mark_eV": -2.4}, "C 2p": {"electrons_per_atom": 2.7, "centre_eV": -4.79, "lower_mark_eV": -9.2, "upper_mark_eV": -1.2}, "O 2p": {"electrons_per_atom": 4.8, "centre_eV": -2.51, "lower_mark_eV": -6.6, "upper_mark_eV": -0.1}}, "shares_within_0.3_eV_of_the_valence_band_top_percent": {"O 2p": 89, "C 2p": 6, "H 1s": 1, "the rest": 2}, "shares_within_0.3_eV_of_the_conduction_band_bottom_percent": {"C 2p": 78, "N 2p": 19, "the rest": 3}, "shares_of_the_highest_filled_state_percent": {"O 2p": 89, "C 2p": 7, "H 1s": 1, "the rest": 2}, "shares_of_the_lowest_empty_state_percent": {"C 2p": 77, "N 2p": 19, "the rest": 3}}, "ground_state": {"method": "r²SCAN+rVV10", "program": "our DFT code", "energy_above_hull_meV_per_atom": 174, "magnetic_order": "none"}, "notes_on_the_results": {"notes": ["The remaining notes are on the crystal's structure and ground state.", "The crystal's relaxation moved far from the starting structure.", "Its volume ends 8% smaller than in the measured structure from which it began. The calculation leaves out thermal and zero-point expansion."]}, "run_times": {"this_property": ["Our DFT code, r²SCAN+rVV10 single point with density of states (78 atoms, 45 k-points, 240-point k-mesh for the density of states): 2.5 min on 16 vCPUs (AMD EPYC)."]}}